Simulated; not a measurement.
{"formula": "Ca8SbAs5", "space_group": "I-4", "property": "Mössbauer parameters", "of": {"nucleus": "121Sb"}, "method": {"name": "r²SCAN+rVV10", "program": "dft", "known_error": "In our tests its isomer shifts missed 16 measured ones by 0.5 mm/s on average, and its quadrupole couplings missed 83 measured ones of various elements, three of them Sb's, by 10% in the median."}, "notes": ["The parameters are for atoms at rest. Velocities are for the γ ray of 37.13 keV. The coupling is eQVzz, for the ground level's tabulated quadrupole moment Q of −543 mb (Stone, IAEA, INDC(NDS)-0833, 2021).", "The isomer shift is against InSb, from the density at the nucleus by a straight line that is fitted to the measured shifts of 16 sites. In our tests that line put InSb itself at +0.47 mm/s, and not at zero. How well it ranks similar crystals hasn't been tested.", "Spin–orbit coupling is left out, which can move the gradients at and beside Sb. In our tests it moved some heavy elements' by next to nothing, and Bi's in Bi₂Se₃ by over half."], "structure": {"cell": {"a": 9.012, "c": 8.908}, "sites": [["Ca", "8g", 0.0696, 0.1851, 0.3104], ["Ca", "8g", 0.0748, 0.332, 0.9446], ["Sb", "2a", 0, 0, 0], ["As", "2c", 0, 0.5, 0.25], ["As", "8g", 0.129, 0.2516, 0.628]], "relaxed_in": "r²SCAN+rVV10", "starting_structure": "a calculated one from the Alexandria database"}, "values": {"sites": {"Sb": {"isomer_shift_mm_per_s": 0.75, "quadrupole_coupling_mm_per_s": -2.53, "Vzz_1e21_V_per_m2": 5.76, "asymmetry": 0, "Vzz_axis": "along c"}}}, "ground_state": {"method": "r²SCAN+rVV10", "program": "dft", "energy_above_hull_meV_per_atom": 50, "magnetic_order": "none"}, "notes_on_the_results": {"notes": ["By Löwdin's projections, Sb's valence shell holds 1.57 s and 4.02 p electrons, of which the p orbital along the axis of Vzz holds 1.32 electrons, and the two across it 1.35 each on average. These counts move charge from anions to cations, so they compare only between sites with like neighbours, and to about 0.03 electron. In our tests an imbalance of under 0.2 electron followed the gradient poorly. In a few test crystals an s electron was worth about −19 mm/s of shift, and a p electron +1.", "The remaining notes are on the crystal's structure and ground state.", "The ground state's Fermi level lies about 0.7 eV below a gap of about 1.7 eV, with 2 holes between them for every 14 atoms."]}, "run_times": {"this_property": ["r²SCAN+rVV10 single point with electric field gradients, 2 runs (14 atoms): 18 s (256 k-points) and 21 s (500 k-points) on 16 vCPUs.", "r²SCAN+rVV10 single point (14 atoms, 256 k-points): 19 s on 16 vCPUs (AMD EPYC).", "Together these used 15 vCPU-minutes."]}}